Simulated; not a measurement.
{"formula": "RhPd8Zn2", "space_group": "C2/m", "property": "electric field gradients and quadrupole couplings", "method": {"name": "r²SCAN", "program": "our DFT code", "known_error": "In our tests on 74 crystals, none a known magnet or with a U, 83 quadrupole couplings lay typically 10% from the measured ones, but small ones can be far off, and in four salts with nearly degenerate d orbitals Fe's Mössbauer splittings were mostly 1.6 to 3 times too large."}, "notes": ["The gradients are for atoms at rest. Vzz is the tensor's principal value of largest size. A coupling is the size of eQVzz/h, for the isotope's tabulated quadrupole moment Q (Stone, IAEA, INDC(NDS)-0833, 2021). A site's number counts its element's sites in the structure's order.", "The gradients are those of the magnetic state, whose order, uneven filling of the orbitals or slight distortion can give a site a gradient or an asymmetry that the structure's symmetry forbids. Where it makes a site's atoms differ, the largest is given. An NQR line leaves out the hyperfine field of that order, which would split it."], "caution": "Some of these results are doubtful; see the notes after them.", "structure": {"cell": {"a": 14.002, "b": 3.871, "c": 6.105, "beta": 105}, "sites": [["Rh", "2a", 0, 0, 0], ["Pd", "4i", 0.0909, 0, 0.4468], ["Pd", "4i", 0.1807, 0, 0.9142], ["Pd", "4i", 0.273, 0, 0.3653], ["Pd", "4i", 0.4564, 0, 0.2635], ["Zn", "4i", 0.3628, 0, 0.8171]], "relaxed_in": "r²SCAN", "starting_structure": "a calculated one from the Alexandria database"}, "values": {"sites": {"Rh": {"Vzz_1e21_V_per_m2": 1.8, "asymmetry": 0.29}, "Pd1": {"Vzz_1e21_V_per_m2": 2.81, "asymmetry": 0.39, "isotope": "105Pd", "quadrupole_coupling_size_MHz": 44.8, "highest_NQR_line_MHz": 13.1}, "Pd2": {"Vzz_1e21_V_per_m2": 1.55, "asymmetry": 0.04, "isotope": "105Pd", "quadrupole_coupling_size_MHz": 24.7, "highest_NQR_line_MHz": 7.41}, "Pd3": {"Vzz_1e21_V_per_m2": 1.67, "asymmetry": 0.87, "isotope": "105Pd", "quadrupole_coupling_size_MHz": 26.7, "highest_NQR_line_MHz": 7.22}, "Pd4": {"Vzz_1e21_V_per_m2": -1.82, "asymmetry": 0.38, "isotope": "105Pd", "quadrupole_coupling_size_MHz": 29.1, "highest_NQR_line_MHz": 8.49}, "Zn": {"Vzz_1e21_V_per_m2": 0.42, "asymmetry": 0.39, "Vzz_axis": "towards a neighbouring Pd", "isotope": "67Zn", "quadrupole_coupling_size_MHz": 1.23, "highest_NQR_line_MHz": 0.357}}}, "ground_state": {"method": "r²SCAN", "program": "our DFT code", "energy_above_hull_meV_per_atom": 42, "magnetic_order": "ferromagnetic", "kind_of_order_is_decided_in_this_method": false}, "notes_on_the_results": {"notes": ["The gradient at Pd1, Pd2, Pd3 and Pd4 is what is left of large parts that cancel. In our repeats of gradients over 0.3 × 10²¹ V/m² that passed our other checks, our DFT code's and VASP's sizes differed by over a quarter at 3 of 36 sites of Pd and 12 of 55 of Pt.", "At Rh, Pd1, Pd2, Pd3 and Pd4, a coarser mesh of k-points may change the gradient by up to a quarter, or by 0.04 × 10²¹ V/m² where it is small.", "Where the asymmetry is near 1, Vzz's sign and axis say little.", "The remaining notes are on the crystal's structure and ground state.", "The magnetic order is undecided, since the lowest states are too close to rank with confidence. DFT often gives a metal weak moments that the real one lacks, so this one's may not be real.", "The ground state leaves out spin–orbit coupling, which is strong on Rh, and can change or remove the moments, and with them the order and any gap."]}, "run_times": {"this_property": ["Our DFT code, r²SCAN single point with electric field gradients, 2 runs (11 atoms, spin-polarised): 70 s (600 k-points) and 95 s (1,280 k-points) on 16 vCPUs (AMD EPYC)."]}}